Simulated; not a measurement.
{"formula": "Ta2Ga3", "space_group": "C2/m", "property": "electric field gradients and quadrupole couplings", "method": {"name": "r²SCAN", "program": "dft", "known_error": "In our tests on 74 crystals, 83 quadrupole couplings of various elements lay typically 10% from the measured ones, and within 25% four times in five, though small ones can be far off."}, "notes": ["The gradients are for atoms at rest. Vzz is the tensor's principal value of largest size. A coupling is the size of eQVzz/h, for the isotope's tabulated quadrupole moment Q (Stone, IAEA, INDC(NDS)-0833, 2021). A site's number counts its element's sites in the structure's order.", "Spin–orbit coupling is left out, which can move the gradients at and beside Ta. In our tests it moved some heavy elements' by next to nothing, and Bi's in Bi₂Se₃ by over half."], "caution": "Some of these results are doubtful; see the notes after them.", "values": {"sites": {"Ta": {"Vzz_1e21_V_per_m2": -22.8, "asymmetry": 0.2, "isotope": "181Ta", "quadrupole_coupling_size_MHz": 1750, "highest_NQR_line_MHz": 374}, "Ga1": {"Vzz_1e21_V_per_m2": 13.0, "asymmetry": 0.2, "Vzz_axis": "at 86° to its shortest bond (to Ta)", "isotope": "69Ga", "quadrupole_coupling_size_MHz": 53.9, "highest_NQR_line_MHz": 27.1}, "Ga2": {"Vzz_1e21_V_per_m2": -1.93, "asymmetry": 0.9, "Vzz_axis": "along its bonds to Ga and Ta", "isotope": "69Ga", "quadrupole_coupling_size_MHz": 7.98, "highest_NQR_line_MHz": 4.5}}}, "structure": {"cell": {"a": 9.346, "b": 3.642, "c": 6.386, "beta": 131.55}, "sites": [["Ta", "4i", 0.409, 0, 0.6255], ["Ga", "2a", 0, 0, 0], ["Ga", "4i", 0.1983, 0, 0.7935]], "relaxed_in": "r²SCAN", "starting_structure": "a calculated one from the Alexandria database"}, "ground_state": {"method": "r²SCAN", "program": "dft", "energy_above_hull_meV_per_atom": 98, "magnetic_order": "none"}, "notes_on_the_results": {"notes": ["By Löwdin's projections, Ga1's p orbital along the axis of Vzz holds 0.54 electrons, and the two across it 0.81 each on average; Ga2's p orbital along the axis of Vzz holds 0.77 electrons, and the two across it 0.74 each on average. These counts move charge from anions to cations, so they compare only between sites with like neighbours, and to about 0.03 electron. In our tests such counts followed large changes of a gradient, but not always those of about 10%.", "At Ta, a coarser mesh of k-points may change the gradient by up to a quarter, or by 0.04 × 10²¹ V/m² where it is small.", "Where the asymmetry is near 1, Vzz's sign and axis say little."]}, "run_times": {"this_property": ["r²SCAN single point with electric field gradients, 2 runs (5 atoms): 14 s (4,840 k-points) and 17 s (2,430 k-points) on 16 vCPUs.", "r²SCAN single point (5 atoms, 1,176 k-points): 48 s on 4 vCPUs (Intel Xeon).", "Together these used 11 vCPU-minutes."]}}